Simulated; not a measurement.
{"material": "amorphous Nd₂Ti₂O₇ on monolayer WSe₂", "family": "amorphous insulators on monolayer channels", "design": {"channel": "WSe2", "host": "Ti", "guest": "Nd", "share": 0.5, "nitrogen": 0}, "what": "one periodic stack of amorphous Nd₂Ti₂O₇ and monolayer WSe₂, with two interfaces", "formula": "Nd22Ti22W12H8O81Se24", "method": "A stack is periodic, with one perfect trigonal prismatic sheet of 12 formula units between the two faces of a film of the insulator. The film was melted and quenched alone by the learned potential PET-MAD, with every mass set to 25 u, and four hydrogens on each face, which extra anions balance (two H₂O in an oxide). Restraints kept it within 21 Å, the anions apart, and each hydrogen on an anion near its face. That potential, with D3's dispersion, laid the sheet on the film and set the stack's height. Then r²SCAN+rVV10 relaxed its atoms for up to about eight steps at Γ, and r²SCAN at one other k-point lined up the sheet and the film's middle by the potentials at their atoms. The insulator's edges are medians over 6 cells of the glass alone, which PET-MAD quenched and r²SCAN relaxed. They are from PBE0 with 1/ε∞ of exact exchange, in one snapshot of PET-MAD's zero-point and 300 K vibrations. The sheet is cut from the 2H crystal, as r²SCAN+rVV10 relaxes that. Its edges are the free sheet's in HSE06, each moved as spin–orbit coupling moves r²SCAN's. The code is our DFT code, but for the crystal, the spin–orbit shifts and the glass's ε∞, which are VASP's.", "check_against_measurements": {"summary": "This method failed its check, against 20 barriers for holes by photoemission on MoS₂ and WS₂ of one or more layers. A change of insulator was 1.31 eV off (root mean square), where 0.5 was allowed and predicting no change gives 1.28. The values were 1.0 eV off, and the worst, one each of TiO₂ and ZnO, 2.5 eV. Three changes of channel on silica were 0.95 eV off, against 0.57. Six conduction edges by internal photoemission were from 0.4 eV too low to 1.4 eV too high. These figures are from before hydrogen was tethered to the anions in the melt. The channel's gap, which the barrier for electrons subtracts, is unchecked, as are the density, the permittivity and the bonds.", "properties": {}}, "known_limit": "Where our DFT code holds a lanthanide's 4f shell in the core, it uses pslibrary's PAW files with an added f projector. That projector was set by agreement with VASP, so a repeat in VASP isn't wholly independent.", "caveats": ["The barriers rest on the dipoles of the film's faces, which the potential and the assumed amount of hydrogen set, and the standard errors leave that out. The potential feels no long-range field, and nothing keeps a film unpolarised. So a stack's barriers are for the film's middle, between faces whose own can differ by 2 eV. An insulator that is grown on a sheet may meet it quite differently, and its screening of the sheet's gap isn't included.", "A stack has a gap if r²SCAN gives it over 0.3 eV at its one k-point. The others are averaged in, and the mean is unsound if they are the majority.", "The learned potential treated Nd as La. DFT has Nd with its 4f shell in the core, so the edges leave out any 4f levels.", "By our own rule, a cell is partly crystallised if its cations' strongest Bragg peak is over half a perfect crystal's. Glassy ones have 0.15 to 0.4 of it, and some lie between.", "The hybrid's gaps of these glasses can miss those of real films by about 2 eV either way. Silica's is 9.9 eV against a measured 8.9 (Afanas'ev and Stesmans, 2000).", "The quick quench leaves defects in some films, such as molecules of water, or silicon with under four anions."], "this_stack": {"electron_barrier_ev": 1.69, "hole_barrier_ev": 1.75, "r2scan_gap_at_one_k_point_ev": 2.175}, "mean_of_all_stacks": {"electron_barrier_ev": 1.732, "hole_barrier_ev": 1.704, "percent_with_a_gap": 100.0}, "partly_crystallised": false, "strongest_bragg_peak_of_the_cations": 0.252, "closest_pair_across_without_hydrogen": {"atoms": "Se–O", "angstrom": 2.91}, "hydrogens_on_no_anion": 0, "oxygens_with_two_or_more_hydrogens": 0, "quench_ps": 15.6, "structure_from_learned_potential": {"lattice_angstrom": [[11.424, 0.0, 0.0], [-5.712, 9.894, 0.0], [0.0, 0.0, 23.993]], "sites_fractional": [["W", 0.185, 0.6977, 0.0833], ["Se", 0.8549, 0.3669, 0.0173], ["Se", 0.8531, 0.3663, 0.1536], ["W", 0.3538, 0.0312, 0.0825], ["Se", 0.0182, 0.6969, 0.0137], ["Se", 0.0195, 0.6992, 0.1531], ["W", 0.1852, 0.1983, 0.0826], ["Se", 0.8514, 0.8643, 0.0139], ["Se", 0.8514, 0.863, 0.1513], ["W", 0.3511, 0.5314, 0.0838], ["Se", 0.0173, 0.1976, 0.0146], ["Se", 0.0192, 0.197, 0.1527], ["W", 0.5177, 0.8644, 0.0841], ["Se", 0.1849, 0.5306, 0.0142], ["Se", 0.186, 0.5327, 0.1534], ["W", 0.5187, 0.3656, 0.0833], ["Se", 0.1859, 0.031, 0.0132], ["Se", 0.1879, 0.0318, 0.1502], ["W", 0.6846, 0.6969, 0.0833], ["Se", 0.3518, 0.3653, 0.0139], ["Se", 0.3507, 0.3639, 0.1526], ["W", 0.8521, 0.0312, 0.0837], ["Se", 0.5186, 0.6987, 0.0149], ["Se", 0.5182, 0.6971, 0.1531], ["W", 0.6846, 0.1981, 0.0849], ["Se", 0.3521, 0.8635, 0.0136], ["Se", 0.3516, 0.8648, 0.1526], ["W", 0.852, 0.5338, 0.0841], ["Se", 0.5204, 0.1992, 0.0142], ["Se", 0.5173, 0.1984, 0.1529], ["W", 0.0187, 0.8632, 0.0824], ["Se", 0.6854, 0.5321, 0.014], ["Se", 0.6841, 0.5309, 0.1532], ["W", 0.0211, 0.3652, 0.0847], ["Se", 0.6847, 0.0313, 0.016], ["Se", 0.6854, 0.0311, 0.1537], ["O", 0.4508, 0.9399, 0.3965], ["O", 0.2976, 0.1536, 0.8422], ["Nd", 0.2309, 0.3484, 0.3088], ["O", 0.9367, 0.0318, 0.599], ["O", 0.0259, 0.6899, 0.8676], ["O", 0.6017, 0.3739, 0.6873], ["O", 0.2016, 0.1835, 0.5803], ["O", 0.7859, 0.5226, 0.7714], ["O", 0.7371, 0.1672, 0.6071], ["O", 0.5682, 0.9217, 0.7694], ["Ti", 0.877, 0.301, 0.6481], ["Ti", 0.5614, 0.077, 0.7907], ["Nd", 0.146, 0.8005, 0.4864], ["O", 0.1266, 0.9416, 0.5604], ["Ti", 0.856, 0.8604, 0.6386], ["O", 0.7924, 0.0059, 0.8996], ["Ti", 0.9663, 0.3951, 0.3142], ["Nd", 0.7855, 0.0839, 0.5257], ["Ti", 0.9597, 0.6271, 0.6139], ["Ti", 0.0327, 0.033, 0.5347], ["O", 0.4552, 0.417, 0.3261], ["Nd", 0.1199, 0.2052, 0.6691], ["Nd", 0.5856, 0.3147, 0.3324], ["O", 0.0634, 0.6759, 0.6749], ["O", 0.9971, 0.57, 0.3058], ["O", 0.7388, 0.6617, 0.385], ["O", 0.4101, 0.6183, 0.5667], ["O", 0.7254, 0.4012, 0.9034], ["Nd", 0.6334, 0.4908, 0.8511], ["O", 0.5002, 0.8408, 0.2875], ["Ti", 0.3098, 0.1007, 0.558], ["Nd", 0.2241, 0.9171, 0.8544], ["Nd", 0.2987, 0.3851, 0.5298], ["Nd", 0.2333, 0.5917, 0.6354], ["O", 0.7901, 0.2783, 0.3101], ["O", 0.6391, 0.8502, 0.3991], ["O", 0.4312, 0.1834, 0.4148], ["O", 0.3787, 0.6523, 0.388], ["Ti", 0.2226, 0.5878, 0.4307], ["Ti", 0.3724, 0.7463, 0.7581], ["O", 0.7902, 0.4729, 0.3988], ["Ti", 0.9536, 0.0633, 0.867], ["O", 0.3111, 0.4429, 0.663], ["O", 0.7485, 0.4631, 0.5042], ["Ti", 0.7532, 0.599, 0.4574], ["Nd", 0.5928, 0.8161, 0.8566], ["O", 0.0714, 0.4626, 0.8549], ["Nd", 0.6132, 0.3334, 0.5864], ["O", 0.401, 0.1007, 0.6166], ["Nd", 0.8795, 0.9034, 0.4037], ["Nd", 0.2552, 0.708, 0.3076], ["O", 0.8836, 0.3655, 0.7236], ["O", 0.6586, 0.1965, 0.4053], ["O", 0.1084, 0.8299, 0.7721], ["O", 0.3317, 0.5632, 0.2826], ["O", 0.3222, 0.7278, 0.4795], ["O", 0.207, 0.1013, 0.3423], ["O", 0.3819, 0.8161, 0.6831], ["O", 0.1656, 0.4529, 0.4819], ["O", 0.4613, 0.655, 0.7735], ["Nd", 0.0247, 0.585, 0.7783], ["Nd", 0.9004, 0.8326, 0.7752], ["O", 0.1291, 0.0221, 0.4567], ["O", 0.5773, 0.2691, 0.7977], ["Nd", 0.735, 0.218, 0.9034], ["O", 0.7733, 0.2015, 0.8117], ["Ti", 0.8984, 0.2021, 0.7616], ["O", 0.8669, 0.7216, 0.6068], ["Ti", 0.6993, 0.3464, 0.7376], ["O", 0.8953, 0.0435, 0.7933], ["O", 0.0469, 0.196, 0.5043], ["Nd", 0.2643, 0.4454, 0.8123], ["Nd", 0.5571, 0.6563, 0.3238], ["Ti", 0.2592, 0.1533, 0.4147], ["O", 0.5208, 0.1101, 0.2887], ["O", 0.9156, 0.7344, 0.4664], ["O", 0.4508, 0.5613, 0.8847], ["O", 0.3832, 0.0277, 0.771], ["O", 0.1364, 0.6711, 0.4036], ["O", 0.7166, 0.7233, 0.8341], ["O", 0.9906, 0.8078, 0.3397], ["O", 0.6233, 0.631, 0.4913], ["O", 0.007, 0.9355, 0.6846], ["O", 0.5781, 0.5306, 0.6014], ["O", 0.8708, 0.9396, 0.4989], ["Ti", 0.5861, 0.6693, 0.5618], ["Ti", 0.4858, 0.8246, 0.4353], ["O", 0.2307, 0.2954, 0.4207], ["O", 0.9246, 0.1368, 0.3963], ["O", 0.7364, 0.7958, 0.6975], ["O", 0.7446, 0.5457, 0.2909], ["Ti", 0.3825, 0.2081, 0.7794], ["O", 0.0776, 0.2974, 0.7587], ["O", 0.5709, 0.9586, 0.4887], ["Nd", 0.6763, 0.0469, 0.3335], ["O", 0.7738, 0.8977, 0.3075], ["O", 0.0365, 0.0124, 0.2556], ["O", 0.8681, 0.1377, 0.6905], ["O", 0.2166, 0.5853, 0.7388], ["O", 0.0936, 0.4152, 0.3743], ["O", 0.4371, 0.3963, 0.7812], ["Ti", 0.763, 0.3369, 0.456], ["O", 0.2326, 0.8934, 0.274], ["O", 0.2633, 0.1508, 0.7206], ["O", 0.5382, 0.0387, 0.866], ["Ti", 0.5048, 0.081, 0.4559], ["O", 0.6801, 0.8395, 0.595], ["O", 0.6354, 0.156, 0.7163], ["O", 0.0459, 0.3509, 0.2641], ["O", 0.6355, 0.2056, 0.507], ["Nd", 0.5279, 0.5379, 0.6983], ["O", 0.0162, 0.9499, 0.8634], ["Ti", 0.0421, 0.2803, 0.4373], ["O", 0.088, 0.6535, 0.5651], ["O", 0.0415, 0.3569, 0.6225], ["O", 0.3126, 0.766, 0.8244], ["Ti", 0.8677, 0.6129, 0.3404], ["O", 0.4207, 0.2704, 0.5264], ["O", 0.3533, 0.0077, 0.501], ["O", 0.8974, 0.3058, 0.4703], ["O", 0.8447, 0.4411, 0.6215], ["Nd", 0.6248, 0.9658, 0.6701], ["Nd", 0.227, 0.9356, 0.6895], ["Ti", 0.1235, 0.9455, 0.2999], ["O", 0.0825, 0.2473, 0.8797], ["H", 0.8481, 0.9282, 0.2815], ["H", 0.4284, 0.0386, 0.2828], ["H", 0.5136, 0.8454, 0.2477], ["H", 0.9914, 0.97, 0.2212], ["H", 0.9693, 0.6451, 0.8992], ["H", 0.0571, 0.3185, 0.8811], ["H", 0.4225, 0.5383, 0.9229], ["H", 0.0886, 0.5325, 0.8817]]}, "structure_after_r2scan": {"lattice_angstrom": [[11.424, 0.0, 0.0], [-5.712, 9.894, 0.0], [0.0, 0.0, 23.993]], "sites_fractional": [["W", 0.177, 0.6933, 0.0812], ["Se", 0.8467, 0.3615, 0.0126], ["Se", 0.8448, 0.362, 0.1518], ["W", 0.3459, 0.0271, 0.0803], ["Se", 0.0103, 0.6938, 0.0116], ["Se", 0.0105, 0.6942, 0.1511], ["W", 0.1775, 0.1941, 0.0807], ["Se", 0.8446, 0.8612, 0.0114], ["Se", 0.8423, 0.8594, 0.1498], ["W", 0.3437, 0.5279, 0.0815], ["Se", 0.0107, 0.194, 0.0118], ["Se", 0.0119, 0.1932, 0.1519], ["W", 0.5098, 0.8603, 0.0815], ["Se", 0.1765, 0.5263, 0.0118], ["Se", 0.1778, 0.5277, 0.1519], ["W", 0.5116, 0.3615, 0.0805], ["Se", 0.1781, 0.0271, 0.0107], ["Se", 0.1817, 0.0289, 0.149], ["W", 0.6767, 0.693, 0.0808], ["Se", 0.344, 0.3616, 0.0112], ["Se", 0.3441, 0.3606, 0.1507], ["W", 0.8455, 0.0285, 0.0815], ["Se", 0.5106, 0.6945, 0.0115], ["Se", 0.5108, 0.6939, 0.151], ["W", 0.6776, 0.1953, 0.0822], ["Se", 0.3434, 0.859, 0.0109], ["Se", 0.3437, 0.8605, 0.151], ["W", 0.8433, 0.5278, 0.0812], ["Se", 0.5115, 0.1942, 0.0111], ["Se", 0.5102, 0.1946, 0.1509], ["W", 0.0115, 0.8608, 0.0809], ["Se", 0.6777, 0.5281, 0.0107], ["Se", 0.6767, 0.5268, 0.1509], ["W", 0.0117, 0.3598, 0.0824], ["Se", 0.6775, 0.0278, 0.0132], ["Se", 0.6776, 0.0278, 0.1514], ["O", 0.4707, 0.9456, 0.4018], ["O", 0.2812, 0.1469, 0.8333], ["Nd", 0.2632, 0.3698, 0.325], ["O", 0.937, 0.035, 0.6], ["O", 0.0553, 0.6916, 0.8675], ["O", 0.6075, 0.3888, 0.6851], ["O", 0.2085, 0.1675, 0.5893], ["O", 0.7873, 0.5233, 0.7762], ["O", 0.735, 0.1786, 0.6035], ["O", 0.5479, 0.9203, 0.7539], ["Ti", 0.8688, 0.3021, 0.6506], ["Ti", 0.5468, 0.0757, 0.7813], ["Nd", 0.1579, 0.8083, 0.4889], ["O", 0.139, 0.933, 0.5684], ["Ti", 0.8392, 0.8519, 0.6413], ["O", 0.7468, 0.9684, 0.8965], ["Ti", 0.9974, 0.4004, 0.32], ["Nd", 0.8161, 0.1022, 0.5288], ["Ti", 0.9524, 0.6309, 0.6083], ["Ti", 0.0413, 0.0289, 0.5404], ["O", 0.489, 0.4374, 0.3331], ["Nd", 0.0971, 0.195, 0.667], ["Nd", 0.6154, 0.3316, 0.3391], ["O", 0.0526, 0.6815, 0.6694], ["O", 0.0317, 0.5792, 0.3136], ["O", 0.7566, 0.6712, 0.3888], ["O", 0.4199, 0.6335, 0.5696], ["O", 0.6774, 0.3707, 0.9031], ["Nd", 0.6086, 0.4761, 0.8446], ["O", 0.5223, 0.8552, 0.2973], ["Ti", 0.3217, 0.0955, 0.5619], ["Nd", 0.225, 0.9183, 0.8423], ["Nd", 0.3137, 0.3842, 0.5505], ["Nd", 0.2191, 0.5891, 0.6243], ["O", 0.8214, 0.2859, 0.3173], ["O", 0.6608, 0.8638, 0.4061], ["O", 0.4467, 0.1902, 0.4155], ["O", 0.4026, 0.6602, 0.4022], ["Ti", 0.2496, 0.6001, 0.4466], ["Ti", 0.3599, 0.7459, 0.742], ["O", 0.8094, 0.4818, 0.4043], ["Ti", 0.9127, 0.0358, 0.8651], ["O", 0.2965, 0.4293, 0.6483], ["O", 0.7572, 0.474, 0.5088], ["Ti", 0.7659, 0.6125, 0.4615], ["Nd", 0.5811, 0.805, 0.8377], ["O", 0.0794, 0.4675, 0.8433], ["Nd", 0.6194, 0.3376, 0.5864], ["O", 0.4225, 0.0914, 0.6173], ["Nd", 0.8982, 0.9113, 0.4085], ["Nd", 0.2816, 0.7252, 0.326], ["O", 0.8801, 0.3659, 0.7268], ["O", 0.6793, 0.2082, 0.41], ["O", 0.0948, 0.8245, 0.7653], ["O", 0.3539, 0.5829, 0.296], ["O", 0.3415, 0.7477, 0.4905], ["O", 0.2109, 0.1101, 0.347], ["O", 0.3553, 0.8128, 0.6691], ["O", 0.1923, 0.4589, 0.4946], ["O", 0.45, 0.6532, 0.7568], ["Nd", 0.0269, 0.5913, 0.7728], ["Nd", 0.8879, 0.8191, 0.7735], ["O", 0.1406, 0.0214, 0.4623], ["O", 0.563, 0.2686, 0.7918], ["Nd", 0.6933, 0.19, 0.899], ["O", 0.747, 0.1835, 0.8095], ["Ti", 0.8807, 0.1849, 0.7614], ["O", 0.8599, 0.7295, 0.6004], ["Ti", 0.6986, 0.3552, 0.737], ["O", 0.8517, 0.0117, 0.7912], ["O", 0.0669, 0.2002, 0.5134], ["Nd", 0.256, 0.4549, 0.7959], ["Nd", 0.5754, 0.6755, 0.3361], ["Ti", 0.2718, 0.1558, 0.4204], ["O", 0.5505, 0.1282, 0.2954], ["O", 0.9308, 0.7444, 0.4708], ["O", 0.4274, 0.565, 0.8709], ["O", 0.3702, 0.0277, 0.7587], ["O", 0.1567, 0.6739, 0.4138], ["O", 0.6999, 0.7039, 0.8294], ["O", 0.0177, 0.8163, 0.3514], ["O", 0.6405, 0.656, 0.4934], ["O", 0.9905, 0.938, 0.6871], ["O", 0.5643, 0.5205, 0.5955], ["O", 0.882, 0.9453, 0.5022], ["Ti", 0.5922, 0.6794, 0.5639], ["Ti", 0.5117, 0.8394, 0.4449], ["O", 0.2443, 0.2974, 0.4257], ["O", 0.9362, 0.1406, 0.411], ["O", 0.7273, 0.7464, 0.6976], ["O", 0.7796, 0.548, 0.2961], ["Ti", 0.367, 0.2053, 0.771], ["O", 0.0626, 0.2726, 0.7574], ["O", 0.5959, 0.9762, 0.4956], ["Nd", 0.6934, 0.0565, 0.342], ["O", 0.7978, 0.9156, 0.3158], ["O", 0.0357, 0.9708, 0.2543], ["O", 0.8481, 0.1303, 0.6895], ["O", 0.2027, 0.5759, 0.7251], ["O", 0.1142, 0.4194, 0.384], ["O", 0.4244, 0.3959, 0.7742], ["Ti", 0.7808, 0.3484, 0.4621], ["O", 0.259, 0.9024, 0.2861], ["O", 0.2515, 0.1513, 0.7119], ["O", 0.4998, 0.0267, 0.8562], ["Ti", 0.5204, 0.0936, 0.4579], ["O", 0.6759, 0.8469, 0.6044], ["O", 0.6317, 0.1683, 0.7107], ["O", 0.0789, 0.3483, 0.2731], ["O", 0.6437, 0.2194, 0.5091], ["Nd", 0.5162, 0.5317, 0.6914], ["O", 0.9941, 0.9364, 0.8601], ["Ti", 0.0634, 0.289, 0.4463], ["O", 0.082, 0.6456, 0.5609], ["O", 0.0297, 0.3534, 0.6235], ["O", 0.2945, 0.7591, 0.8075], ["Ti", 0.8986, 0.6189, 0.3468], ["O", 0.424, 0.2667, 0.5308], ["O", 0.3634, 0.012, 0.5009], ["O", 0.9161, 0.3178, 0.4792], ["O", 0.8428, 0.4485, 0.6239], ["Nd", 0.5867, 0.9857, 0.6546], ["Nd", 0.2025, 0.9329, 0.6822], ["Ti", 0.1422, 0.949, 0.3069], ["O", 0.008, 0.2204, 0.8766], ["H", 0.8674, 0.9399, 0.2876], ["H", 0.458, 0.0562, 0.2902], ["H", 0.5248, 0.8517, 0.2572], ["H", 0.9863, 0.9038, 0.226], ["H", 0.9789, 0.6738, 0.8902], ["H", 0.0266, 0.3133, 0.8694], ["H", 0.3939, 0.5514, 0.9086], ["H", 0.0898, 0.5349, 0.8708]]}, "definitions": "The barrier for holes is the channel's valence edge less the insulator's, and that for electrons is the insulator's conduction edge less the channel's. By our own rule, the glass's valence edge passes over one filled level for every 20 anions, which in oxides usually puts it 0.2 to 0.7 eV under the highest, and with nitrogen can put it further. Its conduction edge passes over up to as many empty levels that are spread over fewer than ten atoms.", "run_times": ["r²SCAN and HSE06 on the channel in our DFT code, 2 runs (3 to 12 atoms): 24 to 45 s each on 16 vCPUs (AMD EPYC, Intel Xeon).", "melt, quench and vibrations of the glass with PET-MAD, 6 runs (99 atoms): 1,005 to 1,833 s each on 4 vCPUs (AMD EPYC, Intel Xeon).", "r²SCAN relaxation of the glass in our DFT code, 6 runs (99 atoms): 163 to 929 s each on 16 vCPUs (AMD EPYC, Intel Xeon).", "levels of the glass in our DFT code, once with HSE06 and twice with dielectric-dependent PBE0, 6 runs (99 atoms): 254 to 757 s each on 16 vCPUs (AMD EPYC, Intel Xeon).", "melt and quench of the film with PET-MAD, 16 runs (133 atoms): 672 to 4,160 s each on 4 vCPUs (AMD EPYC, Intel Xeon).", "relaxation of the sheet on the film with PET-MAD and D3, 16 runs (169 atoms): 341 to 634 s each on 4 vCPUs (AMD EPYC, Intel Xeon).", "r²SCAN+rVV10 relaxation of the stack in our DFT code, 16 runs (169 atoms): 128 to 305 s each on 16 vCPUs (AMD EPYC, Intel Xeon)."]}